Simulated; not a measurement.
{"material": "amorphous Ge₁₄Se₅₆Te₃₀", "family": "selector and phase-change alloys", "design": {"base": "Se", "second": "Ge", "second_percent": 14, "third": "Te", "third_percent": 30, "fourth": null, "fourth_percent": 0}, "nominal_atomic_percent": {"Ge": 14.0, "Se": 56.0, "Te": 30.0}, "method": "One cell of this glass, which learned potentials quenched from the melt and DFT then relaxed. One cell's values scatter about the glass's. The melts were cooled under a load, which was chosen to bring six trial glasses near their measured densities. So fast a quench leaves more disorder than a real glass has, and the composition may really crystallise or unmix. VASP then calculated the cells in r²SCAN+rVV10 at one k-point, without spin. A cell counts as relaxed if no force is over 0.15 eV/Å. A learned potential proposes how the ions follow a strain or a field, and directions in which it slides are pinned. That can leave one cell's modulus a fifth too high. The moduli are Voigt's averages, an upper bound. Neighbours are counted within 0.4 Å of the sum of their covalent radii but not across four-membered rings, and their means are over the atoms. The mean bond length averages each kind of bond's median. The formation energy is from the elements' crystals and molecules, whose runs had their own cutoff and k-meshes, with no correction. The electrons' responses are plain r²SCAN's. The spectrum is of independent electrons on a finer mesh, with the empty bands raised by HSE06's shift. Tauc's line is fitted where α is 100,000 to 400,000 per cm. The index is at 1550 nm, from that spectrum alone. The index leaves out the defects' absorption, below the Tauc gap or under 0.25 eV in r²SCAN. A nearly gapless cell's index can be a fifth from the others'.", "check_against_measurements": {"summary": "Against measurements on chalcogenide films and glasses, this method's mean error, and its root-mean-square error in a change, were: density 3% low and 4% (32 cases, and 1 with no value); Young's modulus 14% low and 20% (32 cases); index 7% high and 11% (18 cases); dielectric constant κ 4% high and 24% (8 cases, and 2 with no value); Tauc gap 22% low and 29% (27 cases). Over amorphous materials of all sorts, they were 1% high and 2% for 50 bond lengths, and 1% high and 13% for 53 coordination numbers. Between like materials the Tauc gap did no better than predicting no change. There were too few cases to judge dielectric constant κ. No formation energy or thermal conductivity was compared.", "properties": {"density": {"bar": "met", "least_change_taken_as_resolved": "10%"}, "Young's modulus": {"bar": "missed, with an error in a change of 20%, against a bar of 13% and 44% for predicting no change", "least_change_taken_as_resolved": "22%"}, "refractive index": {"bar": "missed, with an error in a change of 11%, against a bar of 3.5% and 22% for predicting no change", "least_change_taken_as_resolved": "13%"}, "mean bond length": {"bar": "missed, with an error in a change of 2.7% among films, against a bar of 2% and 22% for predicting no change", "least_change_taken_as_resolved": "4%"}, "mean coordination number": {"bar": "missed, with an error in a change of 13% (15% among films), against a bar of 10% and 69% for predicting no change", "least_change_taken_as_resolved": "17%"}}, "failed": {"Tauc gap, between like materials": "an error in a change of 29%, against a bar of 9% and 24% for predicting no change"}}, "atoms_in_the_cell": {"Ge": 14, "Se": 56, "Te": 30}, "density_g_per_cm3": 4.688, "youngs_modulus_gpa": 15.005, "mean_coordination": 2.44, "mean_bond_length_angstrom": 2.525, "formation_energy_ev_per_atom": -0.014, "static_dielectric_constant": 15.454, "refractive_index": 3.121, "tauc_gap_ev": 1.173, "bulk_modulus_gpa": 13.024, "shear_modulus_gpa": 5.736, "electronic_dielectric_constant": 9.248, "hse06_gap_between_levels_at_gamma_ev": 1.05, "failures": [], "structure_from_the_learned_potential": {"cubic_cell_side_angstrom": 14.901, "positions_angstrom": {"Ge": [[0.877, 4.165, 5.693], [14.218, 9.999, 0.956], [9.633, 4.247, 6.738], [6.367, 2.968, 5.782], [13.495, 13.409, 14.688], [11.347, 12.946, 12.472], [13.481, 13.242, 6.735], [10.063, 7.11, 7.484], [1.272, 0.656, 6.344], [6.337, 6.402, 2.59], [0.743, 3.773, 13.204], [13.536, 10.487, 4.45], [4.769, 9.511, 2.276], [1.919, 9.14, 9.599]], "Se": [[1.934, 9.641, 7.263], [2.02, 4.716, 3.663], [13.843, 2.885, 5.032], [2.301, 2.718, 7.004], [6.661, 6.721, 4.963], [11.92, 5.858, 0.594], [7.09, 7.831, 12.092], [13.699, 13.314, 12.315], [10.385, 10.9, 11.781], [2.48, 4.324, 11.715], [0.444, 8.89, 4.349], [6.8, 2.292, 7.973], [0.932, 1.355, 13.313], [6.772, 0.495, 1.581], [4.17, 7.238, 2.052], [0.252, 1.1, 4.21], [7.819, 13.198, 13.295], [12.598, 9.928, 6.559], [13.28, 3.606, 8.778], [3.492, 12.455, 11.938], [11.964, 7.029, 8.892], [11.263, 12.597, 14.831], [11.22, 13.414, 7.44], [13.555, 2.529, 10.805], [14.165, 11.203, 7.782], [4.846, 1.057, 11.463], [1.903, 13.712, 10.743], [3.488, 10.734, 3.876], [6.06, 4.186, 13.078], [0.082, 12.252, 1.188], [11.011, 5.876, 5.677], [10.033, 5.31, 11.943], [4.35, 10.397, 0.111], [2.587, 0.366, 2.076], [10.405, 0.026, 11.542], [11.1, 10.815, 9.557], [9.253, 9.125, 6.49], [6.645, 4.235, 1.845], [13.436, 4.225, 12.468], [4.227, 9.262, 10.24], [8.525, 3.351, 4.835], [4.708, 7.463, 8.782], [1.201, 9.042, 2.131], [13.946, 12.866, 4.403], [5.905, 3.057, 10.959], [8.331, 5.625, 8.174], [6.851, 13.207, 11.224], [7.967, 7.817, 1.602], [1.375, 5.122, 0.153], [14.119, 9.162, 13.743], [0.57, 7.313, 10.342], [0.297, 6.089, 6.818], [2.68, 13.654, 6.388], [5.063, 12.588, 0.702], [14.427, 0.195, 7.868], [0.469, 10.685, 10.686]], "Te": [[11.035, 7.543, 11.165], [4.966, 6.378, 12.551], [7.24, 9.976, 2.956], [10.363, 2.293, 2.187], [10.902, 2.479, 8.206], [1.296, 5.188, 9.188], [11.296, 1.671, 14.608], [5.61, 12.161, 4.393], [14.86, 4.273, 2.149], [8.802, 14.245, 9.707], [12.048, 9.72, 2.445], [13.322, 6.675, 2.533], [3.221, 14.153, 14.767], [3.918, 14.403, 8.522], [6.496, 14.506, 7.336], [9.699, 4.909, 1.581], [8.889, 13.014, 4.574], [7.693, 0.757, 14.117], [5.232, 1.032, 4.461], [8.8, 6.821, 13.645], [8.954, 13.817, 2.018], [2.268, 1.483, 11.024], [13.782, 0.97, 0.696], [4.844, 5.135, 5.754], [4.378, 2.36, 2.144], [8.728, 10.86, 8.329], [1.568, 10.596, 12.961], [4.108, 8.502, 6.488], [10.212, 0.335, 5.967], [5.901, 11.543, 7.063]]}}, "structure_relaxed_by_dft": {"cubic_cell_side_angstrom": 14.862, "positions_angstrom": {"Ge": [[0.667, 4.264, 5.347], [13.927, 10.263, 0.919], [9.534, 4.078, 6.814], [6.023, 2.732, 5.886], [13.425, 13.641, 14.173], [11.052, 13.227, 12.237], [13.291, 13.219, 6.759], [10.348, 6.89, 7.393], [0.949, 0.725, 5.738], [6.457, 6.109, 2.647], [1.094, 3.719, 12.751], [13.2, 10.569, 4.509], [4.865, 9.242, 2.416], [2.141, 9.196, 9.762]], "Se": [[2.202, 9.522, 7.384], [1.856, 4.823, 3.335], [13.51, 3.136, 4.648], [2.08, 2.72, 6.526], [6.767, 6.423, 5.011], [11.774, 6.074, 0.562], [7.163, 8.23, 12.277], [13.409, 13.351, 11.792], [9.952, 11.202, 11.595], [2.877, 4.192, 11.247], [0.273, 9.183, 4.299], [5.673, 2.145, 8.173], [1.28, 1.323, 12.876], [6.931, 0.087, 1.856], [4.304, 6.968, 2.052], [14.673, 1.298, 3.716], [7.642, 12.817, 13.28], [12.631, 9.915, 6.738], [13.218, 3.631, 8.393], [3.6, 11.73, 12.151], [12.136, 7.038, 8.927], [11.189, 13.114, 14.623], [11.237, 13.318, 7.948], [13.88, 2.498, 10.307], [14.422, 11.264, 7.535], [5.461, 1.576, 12.758], [2.545, 13.506, 11.01], [3.675, 10.375, 4.175], [5.472, 5.169, 13.927], [14.764, 12.511, 0.876], [11.06, 5.456, 5.607], [9.825, 5.2, 11.709], [4.272, 10.255, 0.36], [2.416, 0.419, 1.814], [9.902, 0.388, 11.576], [11.348, 10.364, 9.889], [9.663, 8.906, 6.313], [6.788, 3.892, 2.012], [13.797, 4.263, 11.923], [4.321, 9.917, 10.584], [8.316, 2.839, 5.187], [5.005, 7.497, 9.144], [1.094, 9.808, 2.197], [13.25, 12.945, 4.367], [6.399, 3.626, 12.289], [8.438, 5.689, 8.178], [6.493, 13.259, 11.338], [8.052, 7.565, 1.639], [1.56, 5.113, 14.641], [13.651, 9.215, 13.711], [1.005, 7.149, 10.396], [0.402, 6.237, 6.549], [2.208, 13.627, 5.451], [5.144, 12.395, 1.06], [14.24, 0.386, 7.471], [0.454, 10.688, 10.587]], "Te": [[10.788, 7.575, 11.024], [4.761, 7.081, 12.506], [7.359, 9.701, 3.027], [10.438, 2.139, 1.516], [10.871, 2.466, 8.412], [1.519, 5.232, 8.826], [11.743, 2.461, 13.993], [5.783, 11.849, 4.641], [14.778, 4.457, 1.709], [8.332, 14.389, 9.812], [11.817, 9.76, 2.431], [13.434, 6.872, 2.33], [3.475, 13.958, 14.796], [2.917, 13.636, 7.981], [5.565, 14.454, 7.847], [9.819, 4.874, 1.71], [8.869, 12.728, 5.068], [8.027, 0.312, 14.405], [5.043, 0.82, 4.456], [8.685, 6.66, 13.494], [9.094, 13.531, 2.486], [3.297, 1.46, 11.089], [14.016, 1.255, 0.081], [4.769, 4.99, 5.602], [4.418, 2.243, 2.149], [9.028, 10.259, 8.389], [1.184, 10.207, 12.993], [4.518, 8.488, 6.947], [10.032, 0.163, 6.474], [6.186, 10.861, 7.273]]}}, "run_times": ["melt and quench on a learned NEP in LAMMPS, and an anneal on PET-MAD-S 1.6, 6 runs (100 atoms): 1,180 to 1,539 s each on 4 vCPUs (AMD EPYC).", "r²SCAN+rVV10 relaxation in VASP, 6 runs (100 atoms): 1,132 to 3,291 s each on 16 vCPUs (AMD EPYC).", "r²SCAN response to a field in VASP, 4 runs (100 atoms): 2,222 to 3,519 s each on 16 vCPUs (AMD EPYC, Intel Xeon).", "r²SCAN+rVV10 force constants in VASP, 4 runs (100 atoms): 820 to 1,052 s each on 16 vCPUs (AMD EPYC, Intel Xeon).", "r²SCAN+rVV10 elastic constants in VASP, 6 runs (100 atoms): 869 to 1,839 s each on 16 vCPUs (AMD EPYC).", "HSE06 levels in VASP, 4 runs (100 atoms): 226 to 314 s each on 16 vCPUs (AMD EPYC).", "r²SCAN optical spectrum in VASP, 4 runs (100 atoms): 583 to 1,166 s each on 16 vCPUs (AMD EPYC)."]}